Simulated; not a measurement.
{"formula": "ZrIrSn", "space_group": "P-62c", "property": "an error bar on a formation energy", "method": {"name": "BEEF-vdW's ensemble, starting from the crystal as relaxed in r²SCAN", "program": "VASP 6.6.1", "settings": {"compare": "elements"}, "run_in": "BEEF-vdW", "as_run": ["Energies in BEEF-vdW, by VASP. Each spread is one standard deviation over its ensemble of functionals, with the structures and densities held.", "The crystal was relaxed again in BEEF-vdW, without spin, as its ground state had no moments, and its volume grew by 1.9%."], "by_quantity": ["formation energy: BEEF-vdW, with its ensemble's spread"], "in_general": "The crystal, its elements and competing phases are relaxed in BEEF-vdW, which has an ensemble of variants (Wellendorff et al., 2012). All variants are GGAs with the same dispersion, so their spread misses shared errors. Of our 124 nonmagnetic compounds, 65% had a measured enthalpy within one spread. BEEF-vdW's formation enthalpies averaged 0.18 eV per atom too shallow for insulators, 0.12 for carbides, nitrides and borides, and about right for intermetallics. VASP gives the energies, their parts, forces and stresses, and ASE makes the ensemble's members from the parts. Our own scripts step the structures to their minima, take differences between phases, and work out the members' spread and shares."}, "notes": ["Energies in BEEF-vdW, by VASP. Each spread is one standard deviation over its ensemble of functionals, with the structures and densities held.", "It wasn't set against any competing phase."], "structure": {"cell": {"a": 7.343, "c": 7.405}, "sites": [["Zr", "6h", 0.0185, 0.4045, 0.25], ["Ir", "2b", 0, 0, 0.25], ["Ir", "4f", "1/3", "2/3", 0.5385], ["Sn", "6g", 0.7299, 0, 0]], "relaxed_in": "r²SCAN", "starting_structure": "a calculated one from the Materials Project"}, "values": {"formation_energy_in_BEEF-vdW_in_eV_per_atom": -0.71, "spread_of_the_formation_energy_over_BEEF-vdW's_ensemble_in_eV_per_atom": 0.125}, "notes_on_the_results": {"notes": ["The crystal was relaxed again in BEEF-vdW, without spin, as its ground state had no moments, and its volume grew by 1.9%.", "Formation energy: −0.710 eV per atom, with a spread of 0.125, from hcp Zr (space group P6_3/mmc), fcc Ir (space group Fm-3m) and grey Sn (space group Fd-3m)."], "on_the_method": {"uncertainty_of_the_calculation": {"formation energy": "0.13 eV per atom"}}}, "run_times": {"this_calculation": ["VASP, BEEF-vdW single point, 2 runs (18 atoms): 66 s (3×3×3 k-mesh, light settings) and 5.0 min (162 k-points) on 32 vCPUs (AMD EPYC).", "The learned potential PET-OMat, finite-difference Hessian to precondition DFT's relaxation (18 atoms): 15 s on 4 vCPUs (AMD EPYC).", "VASP, BEEF-vdW relaxation (18 atoms, 4×4×4 k-mesh, 4 steps): 6.3 min on 32 vCPUs (AMD EPYC).", "VASP, BEEF-vdW single point with its error ensemble (18 atoms, 162 k-points): 4.5 min on 32 vCPUs (AMD EPYC).", "VASP, BEEF-vdW single point with its error ensemble, 3 runs: from 21 s (1 atom, 19×19×19 k-mesh) to 30 s (2 atoms, 11×11×11 k-mesh) on 16 vCPUs (AMD EPYC), summing to 78 s.", "Together these used 9.3 vCPU-hours."]}}